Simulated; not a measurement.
{"material": "amorphous SiO₂", "defect": "interstitial Na", "method": "These results are calculated by density functional theory, in the hybrid HSE06 unless a key names another functional. The film is modelled by 6 periodic cells, with no surface, which were chosen from 12 for a low energy, a wide gap and few dangling bonds. First the learned potential PET-MAD-S 1.6 quenched them from the melt at about 80 K/ps, with springs to keep hot anions from pairing. r²SCAN then aged each by keeping whichever of over 100 local disturbances lowered it, and r²SCAN+rVV10 relaxed it to zero stress. Plain r²SCAN then relaxed its atoms once more. Each site is a random hollow of a cell. The film only relaxes about the defect, and isn't melted or annealed with it, so an impurity that was there during growth may be bonded otherwise. The search can move the defect by a bond or more, and to another place at each charge. Our plane-wave PAW DFT code relaxed each charge at fixed volume and spin, first in r²SCAN (500 eV) from distorted starts and from the neighbouring charges' structures, and then in HSE06 (450 eV) from the best of those, at the k-point (¼, ¼, ¼), with Γ too for the band edges. Spin–orbit coupling and zero-point motion are left out. Charged cells have Kumagai and Oba's correction, and vertical levels that of Gake et al., both in our own code, with the film's dielectric constants from perturbation theory in r²SCAN, at Γ in one to three of its cells.", "known_error": "In our tests, mostly on vacancies, H and main-group guests in oxides and nitrides, a site's thermodynamic level in HSE06 moved by 0.05 eV in VASP at the same structures (root mean square), by 0.2 in a cell four times as large, and by 0.2 with 60% more starts, which moved a mean of six sites by 0.1. Most hardly moved, and a few by 1 eV or more. Those starts moved HSE06's vertical levels by 0.4 eV, and formation energies in both HSE06 and r²SCAN by 0.2, apart from two sites in Si₃N₄. Where we compared them, HSE06's gaps of such cells lay from about 1.5 eV under measured ones (SiO₂ and AlN) to about 1 over (Nb₂O₅), so whether a level near an edge is in a real film's gap isn't settled.", "check_against_measurements": "In HSE06, eleven vertical levels in amorphous oxides were 0.9 eV from measured absorption, photoemission and detrapping energies (root mean square), which misses our bar of 0.6, though an absorption also has the attraction that these leave out. The error in a change was 1.2 eV, against 2.1 for predicting none. HSE06's thermodynamic levels in two silicate glasses failed against redox potentials in melts: under 80% of pairs were in order, and changes were worse than predicting none. A melt compensates each charge and these cells don't, and the errors follow the defect's charge, by about 1 eV for each unit.", "warnings": ["Some of these results are doubtful; see the notes after them."], "definitions": "A level is the Fermi level at which two relaxed charges are equal in energy, whatever barrier lies between them. A vertical level keeps the atoms of its first charge, and has no attraction between electron and hole. Each method's edges are its own highest filled and lowest empty levels of the same cell with nothing added. They can be tail states, and they and the film's own traps can lie on the miscoordinated atoms that a fast quench leaves. U is the level at which a charge gains an electron less that at which it loses one. It is given only at sites where every carrier is on or beside the defect, and the spin on the Na changes in both steps with no bond between anions made or broken, so its mean needn't be the difference of the mean levels. A carrier counts as spread if under about half of it lies in a sphere of 15 atoms' volume. So small a cell can't hold a shallow, hydrogen-like state. A state with no unpaired electron is spin-restricted. Each method has its own state of each charge, which is the lowest that it found, except that one with a spread carrier has to be 0.7 eV lower to count, and one with a carrier trapped elsewhere 0.5 eV. Charges that weren't tried can be lower, as the film itself can trap further carriers. A bond is any contact within 0.45 Å of the covalent radii's sum that no third atom bridges at over 80°. Formation energies have the Fermi level at the method's own valence edge, and exchange atoms with bcc Na. They leave out what the glass itself gained, where undoing the defect shows a gain. If the Na held all the change, its formal valence would be the charge.", "charges_tried": ["+1", "0"], "sites": 6, "levels": [{"charges": "+1/0", "above_valence_edge_in_hse06_ev": {"mean": 6.78, "standard_deviation": 0.16, "sites": 6}, "below_conduction_edge_in_hse06_ev": {"mean": 0.71, "standard_deviation": 0.17, "sites": 6}, "above_valence_edge_by_site_in_hse06_ev": [6.88, 6.67, 6.8, 6.55, 7.02, 6.78], "above_valence_edge_in_r2scan_ev": {"mean": 5.85, "standard_deviation": 0.12, "sites": 6}}], "vertical_levels": [{"from_charge": "0", "to_charge": "+1", "above_valence_edge_in_hse06_ev": {"mean": 5.73, "standard_deviation": 0.27, "sites": 6}, "below_conduction_edge_in_hse06_ev": {"mean": 1.76, "standard_deviation": 0.27, "sites": 6}, "above_valence_edge_by_site_in_hse06_ev": [5.93, 5.42, 5.83, 5.37, 5.9, 5.96]}], "states_in_hse06": [{"charge": "+1", "sites_where_it_is_the_lowest_of_the_charges_tried_somewhere_in_the_gap": 6, "sites_by_unpaired_electrons": {"0": 6}, "bonds_of_the_added_Na": {"O": {"mean_number": 3.5, "mean_length_angstrom": 2.51}}, "formation_energy_in_r2scan_ev": {"mean": -4.89, "standard_deviation": 0.11, "sites": 6}}, {"charge": "0", "sites_by_where_its_carriers_lie": {"on or beside the defect": 6}, "sites_where_it_is_the_lowest_of_the_charges_tried_somewhere_in_the_gap": 6, "sites_by_unpaired_electrons": {"1": 6}, "sites_by_element_with_most_spin": {"Na": 6}, "spin_on_the_added_Na_where_the_state_has_unpaired_electrons": {"mean": 0.5, "standard_deviation": 0.07, "sites": 6}, "bonds_of_the_added_Na": {"O": {"mean_number": 0.8, "mean_length_angstrom": 2.62}}, "formation_energy_in_r2scan_ev": {"mean": 0.96, "standard_deviation": 0.04, "sites": 6}}], "film": {"cells": 6, "atoms_in_a_cell": {"O": 72, "Si": 36}, "atoms_of_all_its_cells_by_number_of_bonds_in_r2scan": {"O": {"2": 432}, "Si": {"4": 216}}, "density_in_r2scan_rvv10_g_per_cm3": 2.26, "static_dielectric_constant_in_r2scan": 3.8, "electronic_dielectric_constant_in_r2scan": 2.14, "gap_in_hse06_ev": 7.49, "gap_in_r2scan_ev": 6.37, "cells_found_to_trap_one_hole_stably_with_nothing_added_in_hse06": "2 of 6", "cells_found_to_trap_one_electron_stably_with_nothing_added_in_hse06": "1 of 6"}, "notes_on_the_results": {"warnings": ["HSE06 often shares a hole between two O in silica, as at five of our six sites of Al there, where spin resonance finds it on one."]}, "run_times": ["a batch of r²SCAN relaxations in our DFT code, 71 runs (108 to 109 atoms): 15 to 693 s each on 16 vCPUs (AMD EPYC, Intel Xeon).", "a batch of r²SCAN single points in our DFT code, 6 runs (108 atoms): 9 to 12 s each on 16 vCPUs (AMD EPYC).", "a batch of HSE06 relaxations in our DFT code, 30 runs (108 to 109 atoms): 47 to 483 s each on 16 vCPUs (AMD EPYC).", "a batch of HSE06 single points in our DFT code, 12 runs (108 to 109 atoms): 28 to 108 s each on 16 vCPUs (AMD EPYC)."]}